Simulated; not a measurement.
{"formula": "C21H16FN", "space_group": "P-1", "property": "refractive index and optical absorption", "method": {"name": "r²SCAN+rVV10 by independent particles, moved to HSE06's gap, without excitons, local fields, phonons or spin–orbit coupling", "program": "dft", "known_error": "In our tests on three crystals of molecules or rare-gas atoms the refractive index was 6 to 9% too high, partly because their relaxed cells are denser than the measured ones."}, "notes": ["Local fields, which are strong in a molecule or a molecular ion, would lower the index most along its bonds, and can halve the birefringence.", "The onsets rest on HSE06's gap, which is too narrow in such crystals, and leave out excitons, which lower a real edge and so take back much of that error, or reverse it. In our two tests, that gap lay 0.3 and 0.4 eV above the measured edge of absorption.", "Coordinates of k are in the reciprocal axes of the conventional cell.", "The remaining notes are on the crystal's structure and ground state.", "In a crystal of molecules, the gap in r²SCAN+rVV10 was typically 35 to 45% narrower than by G₀W₀ in our tests."], "values": {"refractive_index_at_long_wavelengths": 1.86, "electronic_permittivity": 3.45, "refractive_index_at_589_nm": 1.94, "refractive_index_at_589_nm_by_polarisation": {"at 23° from b": 1.65, "at 31° from a": 2.01, "at 29° from c": 2.12}, "birefringence_at_long_wavelengths": 0.385, "birefringence_at_589_nm": 0.462, "abbe_number": 14, "onset_of_direct_absorption_at_1_per_μm_eV": 3.59, "onset_above_band_gap_eV": 0.07, "onset_of_direct_absorption_at_10_per_μm_eV": 3.65, "direct_absorption_at_589_nm_per_μm": 0, "efficiency_of_an_ideal_solar_cell_0.5_μm_thick_by_direct_absorption_percent": 0.9}, "structure": {"cell": {"a": 8.73, "b": 8.654, "c": 10.279, "alpha": 74.95, "beta": 77.17, "gamma": 82.07}, "sites": [["C", "2i", 0.0188, 0.2987, 0.0745], ["C", "2i", 0.035, 0.2483, 0.4899], ["C", "2i", 0.0583, 0.2591, 0.3457], ["C", "2i", 0.0923, 0.7052, 0.6915], ["C", "2i", 0.114, 0.6868, 0.8252], ["C", "2i", 0.1257, 0.7204, 0.4656], ["C", "2i", 0.154, 0.2131, 0.5761], ["C", "2i", 0.1546, 0.3077, 0.6677], ["C", "2i", 0.1701, 0.2697, 0.106], ["C", "2i", 0.182, 0.8546, 0.2184], ["C", "2i", 0.1871, 0.2516, 0.2391], ["C", "2i", 0.2104, 0.7226, 0.3251], ["C", "2i", 0.2597, 0.8597, 0.0843], ["C", "2i", 0.2678, 0.0829, 0.5713], ["C", "2i", 0.2656, 0.2732, 0.7514], ["C", "2i", 0.3161, 0.5943, 0.2939], ["C", "2i", 0.3679, 0.7334, 0.0546], ["C", "2i", 0.369, 0.6591, 0.5722], ["C", "2i", 0.3777, 0.0477, 0.6562], ["C", "2i", 0.3775, 0.1425, 0.7468], ["C", "2i", 0.3948, 0.6004, 0.1595], ["H", "2i", 0.0057, 0.3119, 0.9697], ["H", "2i", 0.0676, 0.4095, 0.672], ["H", "2i", 0.0987, 0.9535, 0.2415], ["H", "2i", 0.2299, 0.6609, 0.8513], ["H", "2i", 0.2363, 0.9625, 0.0027], ["H", "2i", 0.2747, 0.2588, 0.0283], ["H", "2i", 0.2679, 0.0081, 0.5013], ["H", "2i", 0.2656, 0.3508, 0.8189], ["H", "2i", 0.3334, 0.4884, 0.3748], ["H", "2i", 0.4021, 0.7156, 0.6439], ["H", "2i", 0.3998, 0.5299, 0.6016], ["H", "2i", 0.4309, 0.7396, 0.95], ["H", "2i", 0.4344, 0.7082, 0.4697], ["H", "2i", 0.4661, 0.9477, 0.6503], ["H", "2i", 0.4653, 0.1162, 0.8113], ["H", "2i", 0.4766, 0.5001, 0.1368], ["N", "2i", 0.2016, 0.6933, 0.5752], ["F", "2i", 0.3349, 0.2243, 0.2666]], "relaxed_in": "r²SCAN+rVV10", "starting_structure": "a measured one from the Crystallography Open Database"}, "ground_state": {"method": "r²SCAN+rVV10", "program": "dft", "energy_above_hull_meV_per_atom": 197, "magnetic_order": "none"}, "notes_on_the_results": {"notes": ["Every transition is moved up by 0.67 eV, which makes the least direct gap 3.59 eV, as in HSE06. The band gap in HSE06 is 3.52 eV, and without phonons nothing is absorbed between the two.", "The transition across r²SCAN+rVV10's least direct gap, at a point near k = (−0.4, 0.07, 0.22), is weak: its Kane energy 2|p|²/m is 0.02 eV, as a mean over polarisations. The first transition at that point whose mean Kane energy is 1 eV or more lies 0.19 eV higher. But absorption is strong just above that gap, so the transition across the least direct gap doesn't describe the edge.", "Some polarisation reaches 1 per μm at 3.59 eV, and at 3.73 eV all of them do, a spread of 0.14 eV. The first polarisation lies at 35° from a and the last at 10° from b, 89° apart.", "Up to 11 eV, the mean ε₂, smoothed by 0.1 eV, has peaks of 3.2 at 3.8 eV, 5.6 at 4.5 eV, 6.3 at 6.0 eV and 1.1 at 8.8 eV.", "The remaining notes are on the crystal's structure and ground state.", "Its volume ends 5% smaller than in the measured structure from which it began. The calculation leaves out thermal and zero-point expansion."]}, "run_times": {"this_property": ["HSE06 single point with band energies (78 atoms, 12 k-points, bands at 8 k-points): 74 s on 32 vCPUs (Intel Xeon).", "r²SCAN+rVV10 single point with independent-particle optics (78 atoms, 36 k-points, 293 bands, k·p interpolation between the k-points): 84 s on 16 vCPUs (Intel Xeon).", "r²SCAN+rVV10 single point with independent-particle optics (78 atoms, 36 k-points, 1 k-point for the optics, 107 empty bands): 61 s on 16 vCPUs (Intel Xeon).", "Together these used 78 vCPU-minutes."]}}